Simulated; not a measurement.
{"formula": "Cd2SeS", "space_group": "P-4m2", "property": "point defect", "of": {"defect": "S on Se's site"}, "method": {"name": "DD-RSH-CAM supercell at one k-point, with the atoms held where r²SCAN+rVV10 left them after a search in PBEsol, and corrected for its size", "program": "VASP 6.6.1, with our DFT code for the band gap and the permittivities, and pydefect 0.10.1 for the correction"}, "notes": ["Charges from +2 to −2 were calculated, in a supercell of 48 atoms whose images lie 11.2 Å apart. There, at one mean-value k-point, away from Γ, VASP relaxed 14 defect structures with PBEsol, and then, with r²SCAN+rVV10, the best at each charge that the defect held. A relaxation stops, often at its first step in the second functional, once it is predicted to gain under 4 meV more in the first or 8 meV in the second, and that gain is counted. One that runs out of steps may have up to 50 meV left. The size correction (after Kumagai and Oba) uses a static permittivity of 9.4.", "An electron that might trap itself beside it wasn't sought. Only the nearest neighbours are listed, so longer bonds may be left out.", "The remaining notes are on the crystal's structure and ground state.", "The gap in r²SCAN+rVV10 is typically 20 to 30% too narrow, by our tests."], "caution": "Some of these results are doubtful; see the notes after them.", "structure": {"cell": {"a": 4.226, "c": 5.973}, "sites": [["Cd", "2g", 0, 0.5, 0.2621], ["Se", "1a", 0, 0, 0], ["S", "1c", 0.5, 0.5, 0.5]], "relaxed_in": "r²SCAN+rVV10", "starting_structure": "a calculated one from the Open Quantum Materials Database"}, "values": {"host_band_gap_eV": 2.27, "stable_charges": [2, 0], "further_charges_may_be_stable": true, "transition_levels": [{"charges": "+2/0", "above_valence_band_eV": 0.01, "below_conduction_band_eV": 2.25}]}, "ground_state": {"method": "r²SCAN+rVV10", "program": "our DFT code", "energy_above_hull_meV_per_atom": 7, "magnetic_order": "none"}, "notes_on_the_results": {"notes": ["VASP then ran DD-RSH-CAM on two of the defect's structures and on the perfect cell, with the atoms held. Those are the states that were stable in r²SCAN or might become so, and the hybrid hasn't tested any other charge. The valence-band top is the perfect cell's highest level, moved by r²SCAN's step from its k-point to the true top, and the gap of 2.3 eV is DD-RSH-CAM's by our DFT code. DD-RSH-CAM's share of exact exchange falls from 100% at short range to 17% at long range, which is the inverse of the crystal's electronic permittivity, and is half way between at 0.4 Å.", "As the Fermi level rises through the gap, the defect's charge goes from +2 to 0. (+2/0) lies 0.01 eV above the valence-band top and 2.25 eV below the conduction-band bottom. It takes more than one electron at once, and there the charge +1 lies at most 0.01 eV higher (which is what a free hole adds to the charge of 0), so the size of any negative U isn't known. No negative state was found to be stable in the gap.", "Counting from the valence-band top, the study from r²SCAN+rVV10's energies, in HSE06's gap of 1.8 eV, has no level in the gap.", "At a charge of 0, it has 4 Cd at 2.54 Å, where Se had 4 Cd at 2.63 Å. At a charge of +2, it has 4 Cd at 2.52 Å, where Se had 4 Cd at 2.63 Å, and 2 S atoms have moved 1.1 Å off their sites, and two S have formed a bond of 2.14 Å.", "That near the valence-band top, and at so high a charge, (+2/0) may not lie in the gap at all, given the error of the correction for the cell's size."], "on_the_method": {"known_error": "This sort of defect wasn't checked systematically, but donors' levels deeper than 0.1 eV were 0.4 eV from measured ones on average, and anion vacancies' 0.2 eV."}}, "run_times": {"this_property": ["Our DFT code, r²SCAN DFPT permittivity and Born charges with their ground state (4 atoms, 216 k-points, 1,000-point k-mesh for the density and further k-points of its own for the field's response): 80 s on 4 vCPUs (AMD EPYC).", "Our DFT code, RPA@r²SCAN dielectric matrix at one q-point with its ground state (4 atoms, 4 k-points, 957 empty bands, 150 eV screening cutoff): 12 s on 16 vCPUs (Intel Xeon).", "Our DFT code, DD-RSH-CAM single point (4 atoms, 245 k-points): 61 s on 16 vCPUs (Intel Xeon).", "Our DFT code, DD-RSH-CAM's screened stand-in single point with band energies (4 atoms, 245 k-points, bands at 1 k-point): 75 s on 16 vCPUs (Intel Xeon).", "Our DFT code, r²SCAN single point, 2 runs (4 atoms): 4 s (96 k-points) and 8 s (392 k-points) on 4 vCPUs (AMD EPYC).", "Our DFT code, r²SCAN single point with band energies, 2 runs (4 atoms, 96 k-points): 6 s (bands at 3 k-points) and 7 s (bands at 78 k-points) on 4 vCPUs (AMD EPYC).", "Our DFT code, HSE06 single point with band energies (4 atoms, 245 k-points, bands at 1 k-point): 75 s on 16 vCPUs (Intel Xeon).", "Our DFT code, r²SCAN single point with band energies (4 atoms, 245 k-points, bands at 4 k-points): 10 s on 4 vCPUs (Intel Xeon).", "Our DFT code, r²SCAN DFPT Γ-point phonons, permittivity and Born charges with their ground state (4 atoms, 216 k-points, 1,000-point k-mesh for the density and further k-points of its own for the field's response): 3.3 min on 4 vCPUs (Intel Xeon).", "pydefect, finite-size charge corrections, 13 runs: 2 to 3 s each on 4 vCPUs, summing to 29 s.", "Its runs, timed or not, include those on the perfect crystal, and the semilocal search for the defect's structures."]}}